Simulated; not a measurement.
{"material": "amorphous La₀.₉Si₀.₁O₁.₁₃N₀.₂₈ on GaN", "family": "amorphous insulators on GaN and silicon carbide", "design": {"channel": "GaN", "host": "La", "guest": "Si", "share": 0.1, "nitrogen": 0.2}, "what": "one periodic stack of amorphous La₀.₉Si₀.₁O₁.₁₃N₀.₂₈ and GaN(0001), with two interfaces", "formula": "Ga120La37H18N133O53Si4", "method": "Quenched from the melt with the learned potential PET-MAD, and partly relaxed in r²SCAN with the channel's inner planes held. The barriers use this stack's line-up, HSE06 edges for the channel, and dielectric-dependent PBE0 edges for the vibrating glass. The channel is two mirrored halves, whose backs are capped with hydrogen and face each other across a gap.", "check_against_measurements": {"summary": "Barriers for holes were compared with 18 photoemission values from three groups, mostly of simple oxides on GaN. A change of insulator within one group's values was 0.63 eV off, against 1.03 eV for predicting no change, but among the metal oxides alone it was hardly better than predicting no change. Barriers for electrons failed the same check (1.6 eV off, no better than no change), and oxynitrides, the interface's own dipole and the other properties are unchecked.", "properties": {"barrier for holes": {"bar": "missed, with an error in a change of 0.63 eV, where 0.5 was allowed and predicting no change gives 1.03", "least_change_taken_as_resolved": "0.65 eV"}}, "failed": {"barrier for electrons": "an error in a change of 1.63 eV, against a bar of 0.50 and 1.60 for predicting no change"}}, "known_limit": "Against 12 measured cases on GaN and SiC, ten of this method's conduction edges were within about 0.8 eV, as often high as low. MgO's was about 3 eV too low, and that of an oxide of Al and Ti 1.5 eV too high. So a change in the barrier for electrons between insulators was no better than predicting none.", "caveats": ["By our own rule, a cell is partly crystallised if its cations' strongest Bragg peak is over half a perfect crystal's. Glassy ones have 0.15 to 0.4 of it, and some lie between.", "The hybrid's gaps of these glasses can miss those of real films by about 2 eV either way. Silica's is 9.9 eV against a measured 8.9 (Afanas'ev and Stesmans, 2000), and MgO's barriers on GaN are 2.3 eV for holes and 0.1 for electrons, against a measured 1.2 and 2.8 (Supardan and colleagues, 2019)."], "against_photoemission": "This very pair wasn't compared. In the check's La₂O₃ on GaN, the barrier for holes is 0.97 eV below one group's measured value. Nitrogen moves the valence edge, and this design may miss by another amount.", "quench_ps": 13.8, "partly_crystallised": false, "strongest_bragg_peak_of_the_cations": 0.21, "barriers_ev": {"electrons": 1.946, "holes": -1.401}, "r2scan_gap_at_one_k_point_ev": 0.704, "largest_force_left_ev_angstrom": 0.203, "structure_from_learned_potential": {"lattice_angstrom": [[9.567, 5.524, 0.0], [-9.567, 5.524, 0.0], [0.0, 0.0, 48.979]], "sites_fractional": [["Ga", 0.0, 0.4975, 0.5775], ["Ga", 0.1685, 0.8272, 0.5646], ["Ga", 0.0016, 0.9976, 0.5729], ["Ga", 0.178, 0.3332, 0.5762], ["Ga", 0.3437, 0.6647, 0.5761], ["Ga", 0.3323, 0.1653, 0.5632], ["Ga", 0.5061, 0.4799, 0.574], ["Ga", 0.673, 0.8375, 0.5757], ["Ga", 0.5086, 0.0099, 0.5743], ["Ga", 0.6567, 0.3427, 0.5746], ["Ga", 0.8352, 0.6618, 0.5721], ["Ga", 0.8382, 0.1704, 0.5664], ["N", 0.1722, 0.6613, 0.561], ["N", 0.3356, 0.9975, 0.5596], ["N", 0.1642, 0.1636, 0.5593], ["N", 0.3439, 0.499, 0.5614], ["N", 0.5049, 0.8388, 0.5619], ["N", 0.4966, 0.3245, 0.5544], ["N", 0.6665, 0.6647, 0.5612], ["N", 0.837, 0.0012, 0.5594], ["N", 0.672, 0.1767, 0.5606], ["N", 0.8353, 0.4954, 0.56], ["N", 0.0028, 0.8318, 0.559], ["N", 0.01, 0.3357, 0.5613], ["Ga", 0.1672, 0.6621, 0.5198], ["Ga", 0.3354, 0.9995, 0.5178], ["Ga", 0.1638, 0.1672, 0.5189], ["Ga", 0.3355, 0.4999, 0.5211], ["Ga", 0.5006, 0.8332, 0.5211], ["Ga", 0.5021, 0.3355, 0.5165], ["Ga", 0.6657, 0.6662, 0.5207], ["Ga", 0.8325, 0.9982, 0.5192], ["Ga", 0.6662, 0.1689, 0.5197], ["Ga", 0.8338, 0.4987, 0.5204], ["Ga", 0.998, 0.8326, 0.5187], ["Ga", 0.0034, 0.336, 0.5202], ["N", 0.0, 0.5, 0.5068], ["N", 0.1667, 0.8333, 0.5068], ["N", 0.0, 0.0, 0.5068], ["N", 0.1667, 0.3333, 0.5068], ["N", 0.3333, 0.6667, 0.5068], ["N", 0.3333, 0.1667, 0.5068], ["N", 0.5, 0.5, 0.5068], ["N", 0.6667, 0.8333, 0.5068], ["N", 0.5, 0.0, 0.5068], ["N", 0.6667, 0.3333, 0.5068], ["N", 0.8333, 0.6667, 0.5068], ["N", 0.8333, 0.1667, 0.5068], ["Ga", 0.0, 0.5, 0.4668], ["Ga", 0.1667, 0.8333, 0.4668], ["Ga", 0.0, 0.0, 0.4668], ["Ga", 0.1667, 0.3333, 0.4668], ["Ga", 0.3333, 0.6667, 0.4668], ["Ga", 0.3333, 0.1667, 0.4668], ["Ga", 0.5, 0.5, 0.4668], ["Ga", 0.6667, 0.8333, 0.4668], ["Ga", 0.5, 0.0, 0.4668], ["Ga", 0.6667, 0.3333, 0.4668], ["Ga", 0.8333, 0.6667, 0.4668], ["Ga", 0.8333, 0.1667, 0.4668], ["N", 0.1667, 0.6667, 0.4537], ["N", 0.3333, 1.0, 0.4537], ["N", 0.1667, 0.1667, 0.4537], ["N", 0.3333, 0.5, 0.4537], ["N", 0.5, 0.8333, 0.4537], ["N", 0.5, 0.3333, 0.4537], ["N", 0.6667, 0.6667, 0.4537], ["N", 0.8333, 1.0, 0.4537], ["N", 0.6667, 0.1667, 0.4537], ["N", 0.8333, 0.5, 0.4537], ["N", 0.0, 0.8333, 0.4537], ["N", 1.0, 0.3333, 0.4537], ["Ga", 0.1667, 0.6667, 0.4138], ["Ga", 0.3333, 1.0, 0.4138], ["Ga", 0.1667, 0.1667, 0.4138], ["Ga", 0.3333, 0.5, 0.4138], ["Ga", 0.5, 0.8333, 0.4138], ["Ga", 0.5, 0.3333, 0.4138], ["Ga", 0.6667, 0.6667, 0.4138], ["Ga", 0.8333, 1.0, 0.4138], ["Ga", 0.6667, 0.1667, 0.4138], ["Ga", 0.8333, 0.5, 0.4138], ["Ga", 0.0, 0.8333, 0.4138], ["Ga", 1.0, 0.3333, 0.4138], ["N", 0.0, 0.5, 0.4007], ["N", 0.1667, 0.8333, 0.4007], ["N", 0.0, 0.0, 0.4007], ["N", 0.1667, 0.3333, 0.4007], ["N", 0.3333, 0.6667, 0.4007], ["N", 0.3333, 0.1667, 0.4007], ["N", 0.5, 0.5, 0.4007], ["N", 0.6667, 0.8333, 0.4007], ["N", 0.5, 0.0, 0.4007], ["N", 0.6667, 0.3333, 0.4007], ["N", 0.8333, 0.6667, 0.4007], ["N", 0.8333, 0.1667, 0.4007], ["Ga", 0.0, 0.5, 0.3607], ["Ga", 0.1667, 0.8333, 0.3607], ["Ga", 0.0, 0.0, 0.3607], ["Ga", 0.1667, 0.3333, 0.3607], ["Ga", 0.3333, 0.6667, 0.3607], ["Ga", 0.3333, 0.1667, 0.3607], ["Ga", 0.5, 0.5, 0.3607], ["Ga", 0.6667, 0.8333, 0.3607], ["Ga", 0.5, 0.0, 0.3607], ["Ga", 0.6667, 0.3333, 0.3607], ["Ga", 0.8333, 0.6667, 0.3607], ["Ga", 0.8333, 0.1667, 0.3607], ["N", 0.1667, 0.6667, 0.3477], ["N", 0.3333, 1.0, 0.3477], ["N", 0.1667, 0.1667, 0.3477], ["N", 0.3333, 0.5, 0.3477], ["N", 0.5, 0.8333, 0.3477], ["N", 0.5, 0.3333, 0.3477], ["N", 0.6667, 0.6667, 0.3477], ["N", 0.8333, 1.0, 0.3477], ["N", 0.6667, 0.1667, 0.3477], ["N", 0.8333, 0.5, 0.3477], ["N", 0.0, 0.8333, 0.3477], ["N", 1.0, 0.3333, 0.3477], ["H", 0.3333, 1.0, 0.3269], ["H", 0.1667, 0.1667, 0.3269], ["H", 0.3333, 0.5, 0.3269], ["H", 0.5, 0.8333, 0.3269], ["H", 0.6667, 0.6667, 0.3269], ["H", 0.6667, 0.1667, 0.3269], ["H", 0.8333, 0.5, 0.3269], ["H", 0.0, 0.8333, 0.3269], ["H", 1.0, 0.3333, 0.3269], ["Ga", 0.0072, 0.5007, 0.9988], ["Ga", 0.1661, 0.8352, 0.9947], ["Ga", 0.0049, 0.0007, 0.0088], ["Ga", 0.1587, 0.3214, 0.9984], ["Ga", 0.3336, 0.6688, 0.0009], ["Ga", 0.3456, 0.1687, 0.9992], ["Ga", 0.5003, 0.505, 0.9975], ["Ga", 0.6759, 0.8468, 0.9996], ["Ga", 0.5083, 0.0056, 0.9995], ["Ga", 0.6771, 0.3413, 0.9978], ["Ga", 0.8316, 0.6711, 0.9999], ["Ga", 0.8374, 0.1699, 0.0155], ["N", 0.1663, 0.671, 0.0125], ["N", 0.3366, 0.9984, 0.0118], ["N", 0.1752, 0.1667, 0.0133], ["N", 0.3276, 0.4935, 0.0114], ["N", 0.5055, 0.8377, 0.0129], ["N", 0.5087, 0.3403, 0.0115], ["N", 0.665, 0.6726, 0.0125], ["N", 0.8402, 0.0031, 0.0168], ["N", 0.6703, 0.1728, 0.0144], ["N", 0.8403, 0.5058, 0.0121], ["N", 0.0023, 0.8328, 0.0134], ["N", 0.0057, 0.3368, 0.0149], ["Ga", 0.1668, 0.6684, 0.0523], ["Ga", 0.3322, 0.9984, 0.052], ["Ga", 0.1706, 0.1694, 0.0539], ["Ga", 0.3338, 0.4997, 0.0521], ["Ga", 0.5004, 0.8338, 0.0528], ["Ga", 0.5015, 0.3352, 0.0521], ["Ga", 0.6658, 0.6665, 0.0525], ["Ga", 0.8323, 0.9955, 0.0566], ["Ga", 0.6608, 0.1673, 0.0547], ["Ga", 0.8343, 0.5004, 0.0523], ["Ga", 0.001, 0.8299, 0.0537], ["Ga", 0.0069, 0.3403, 0.055], ["N", 0.0, 0.5, 0.0661], ["N", 0.1667, 0.8333, 0.0661], ["N", 0.0, 0.0, 0.0661], ["N", 0.1667, 0.3333, 0.0661], ["N", 0.3333, 0.6667, 0.0661], ["N", 0.3333, 0.1667, 0.0661], ["N", 0.5, 0.5, 0.0661], ["N", 0.6667, 0.8333, 0.0661], ["N", 0.5, 0.0, 0.0661], ["N", 0.6667, 0.3333, 0.0661], ["N", 0.8333, 0.6667, 0.0661], ["N", 0.8333, 0.1667, 0.0661], ["Ga", 0.0, 0.5, 0.1061], ["Ga", 0.1667, 0.8333, 0.1061], ["Ga", 0.0, 0.0, 0.1061], ["Ga", 0.1667, 0.3333, 0.1061], ["Ga", 0.3333, 0.6667, 0.1061], ["Ga", 0.3333, 0.1667, 0.1061], ["Ga", 0.5, 0.5, 0.1061], ["Ga", 0.6667, 0.8333, 0.1061], ["Ga", 0.5, 0.0, 0.1061], ["Ga", 0.6667, 0.3333, 0.1061], ["Ga", 0.8333, 0.6667, 0.1061], ["Ga", 0.8333, 0.1667, 0.1061], ["N", 0.1667, 0.6667, 0.1191], ["N", 0.3333, 1.0, 0.1191], ["N", 0.1667, 0.1667, 0.1191], ["N", 0.3333, 0.5, 0.1191], ["N", 0.5, 0.8333, 0.1191], ["N", 0.5, 0.3333, 0.1191], ["N", 0.6667, 0.6667, 0.1191], ["N", 0.8333, 1.0, 0.1191], ["N", 0.6667, 0.1667, 0.1191], ["N", 0.8333, 0.5, 0.1191], ["N", 0.0, 0.8333, 0.1191], ["N", 1.0, 0.3333, 0.1191], ["Ga", 0.1667, 0.6667, 0.1591], ["Ga", 0.3333, 1.0, 0.1591], ["Ga", 0.1667, 0.1667, 0.1591], ["Ga", 0.3333, 0.5, 0.1591], ["Ga", 0.5, 0.8333, 0.1591], ["Ga", 0.5, 0.3333, 0.1591], ["Ga", 0.6667, 0.6667, 0.1591], ["Ga", 0.8333, 1.0, 0.1591], ["Ga", 0.6667, 0.1667, 0.1591], ["Ga", 0.8333, 0.5, 0.1591], ["Ga", 0.0, 0.8333, 0.1591], ["Ga", 1.0, 0.3333, 0.1591], ["N", 0.0, 0.5, 0.1721], ["N", 0.1667, 0.8333, 0.1721], ["N", 0.0, 0.0, 0.1721], ["N", 0.1667, 0.3333, 0.1721], ["N", 0.3333, 0.6667, 0.1721], ["N", 0.3333, 0.1667, 0.1721], ["N", 0.5, 0.5, 0.1721], ["N", 0.6667, 0.8333, 0.1721], ["N", 0.5, 0.0, 0.1721], ["N", 0.6667, 0.3333, 0.1721], ["N", 0.8333, 0.6667, 0.1721], ["N", 0.8333, 0.1667, 0.1721], ["Ga", 0.0, 0.5, 0.2121], ["Ga", 0.1667, 0.8333, 0.2121], ["Ga", 0.0, 0.0, 0.2121], ["Ga", 0.1667, 0.3333, 0.2121], ["Ga", 0.3333, 0.6667, 0.2121], ["Ga", 0.3333, 0.1667, 0.2121], ["Ga", 0.5, 0.5, 0.2121], ["Ga", 0.6667, 0.8333, 0.2121], ["Ga", 0.5, 0.0, 0.2121], ["Ga", 0.6667, 0.3333, 0.2121], ["Ga", 0.8333, 0.6667, 0.2121], ["Ga", 0.8333, 0.1667, 0.2121], ["N", 0.1667, 0.6667, 0.2252], ["N", 0.3333, 1.0, 0.2252], ["N", 0.1667, 0.1667, 0.2252], ["N", 0.3333, 0.5, 0.2252], ["N", 0.5, 0.8333, 0.2252], ["N", 0.5, 0.3333, 0.2252], ["N", 0.6667, 0.6667, 0.2252], ["N", 0.8333, 1.0, 0.2252], ["N", 0.6667, 0.1667, 0.2252], ["N", 0.8333, 0.5, 0.2252], ["N", 0.0, 0.8333, 0.2252], ["N", 1.0, 0.3333, 0.2252], ["H", 0.3333, 1.0, 0.246], ["H", 0.1667, 0.1667, 0.246], ["H", 0.3333, 0.5, 0.246], ["H", 0.5, 0.8333, 0.246], ["H", 0.6667, 0.6667, 0.246], ["H", 0.6667, 0.1667, 0.246], ["H", 0.8333, 0.5, 0.246], ["H", 0.0, 0.8333, 0.246], ["H", 1.0, 0.3333, 0.246], ["Si", 0.8628, 0.9481, 0.63], ["La", 0.3874, 0.5964, 0.807], ["La", 0.1557, 0.8857, 0.8715], ["O", 0.3293, 0.6758, 0.9641], ["La", 0.0574, 0.9181, 0.7433], ["O", 0.1974, 0.6275, 0.8279], ["O", 0.6008, 0.9385, 0.8597], ["O", 0.7193, 0.5578, 0.9124], ["N", 0.6999, 0.8597, 0.6138], ["La", 0.0431, 0.4251, 0.8566], ["N", 0.2655, 0.3666, 0.7871], ["O", 0.8805, 0.9826, 0.8321], ["O", 0.4039, 0.5391, 0.8509], ["O", 0.9646, 0.6839, 0.8903], ["La", 0.3327, 0.31, 0.8692], ["La", 0.2482, 0.4821, 0.9359], ["O", 0.6092, 0.8118, 0.7993], ["La", 0.2933, 0.9056, 0.6922], ["O", 0.0534, 0.7696, 0.7081], ["O", 0.5505, 0.5994, 0.6723], ["N", 0.5756, 0.3985, 0.6053], ["La", 0.3824, 0.278, 0.7112], ["O", 0.4854, 0.8768, 0.6853], ["La", 0.7003, 0.5248, 0.7598], ["Si", 0.8033, 0.6532, 0.8857], ["O", 0.706, 0.2309, 0.7896], ["O", 0.0092, 0.4636, 0.9617], ["O", 0.5188, 0.2671, 0.8848], ["O", 0.4345, 0.095, 0.7217], ["La", 0.1104, 0.14, 0.812], ["O", 0.167, 0.1547, 0.7331], ["La", 0.7139, 0.8706, 0.7515], ["O", 0.2898, 0.9161, 0.6445], ["O", 0.2117, 0.5735, 0.7367], ["O", 0.2029, 0.6344, 0.6764], ["La", 0.72, 0.0473, 0.8208], ["La", 0.0269, 0.7629, 0.6378], ["O", 0.8872, 0.3338, 0.6783], ["O", 0.7378, 0.9211, 0.9649], ["N", 0.1012, 0.251, 0.8509], ["O", 0.0973, 0.254, 0.9629], ["La", 0.6158, 0.1214, 0.8852], ["La", 0.6819, 0.2152, 0.7054], ["N", 0.7789, 0.2532, 0.851], ["La", 0.0143, 0.0856, 0.6833], ["O", 0.7434, 0.5817, 0.8565], ["La", 0.0789, 0.7108, 0.7991], ["La", 0.6722, 0.3708, 0.8306], ["O", 0.6746, 0.0817, 0.7479], ["O", 0.8695, 0.5813, 0.6643], ["O", 0.2177, 0.3319, 0.612], ["La", 0.6398, 0.6258, 0.6303], ["La", 0.1312, 0.3412, 0.7468], ["O", 0.2474, 0.3851, 0.7007], ["La", 0.0095, 0.5384, 0.7063], ["La", 0.1516, 0.0864, 0.939], ["N", 0.3775, 0.218, 0.8155], ["La", 0.4015, 0.7231, 0.8736], ["N", 0.8722, 0.8442, 0.6553], ["La", 0.7897, 0.383, 0.6401], ["La", 0.777, 0.6948, 0.6951], ["O", 0.4616, 0.7117, 0.9162], ["La", 0.5299, 0.3474, 0.9328], ["La", 0.4957, 0.8805, 0.638], ["O", 0.2443, 0.1051, 0.6763], ["O", 0.9001, 0.1552, 0.7802], ["Si", 0.8, 0.2092, 0.766], ["O", 0.5548, 0.0368, 0.9626], ["N", 0.8761, 0.9263, 0.7155], ["O", 0.8118, 0.1402, 0.9118], ["O", 0.4995, 0.5171, 0.9597], ["N", 0.0053, 0.4963, 0.6154], ["O", 0.9997, 0.9764, 0.6098], ["La", 0.3834, 0.1576, 0.6361], ["O", 0.2275, 0.8972, 0.7717], ["O", 0.895, 0.0962, 0.6434], ["La", 0.9541, 0.6183, 0.939], ["O", 0.595, 0.649, 0.7327], ["O", 0.7084, 0.3379, 0.9605], ["O", 0.5168, 0.061, 0.6101], ["O", 0.5484, 0.5016, 0.8002], ["La", 0.3943, 0.6301, 0.7035], ["La", 0.4479, 0.0947, 0.7702], ["N", 0.1232, 0.0494, 0.8925], ["O", 0.8458, 0.6585, 0.6089], ["O", 0.8951, 0.3341, 0.7447], ["O", 0.1714, 0.5342, 0.8952], ["O", 0.3139, 0.3256, 0.9168], ["N", 0.8597, 0.7827, 0.7718], ["O", 0.7375, 0.448, 0.7177], ["O", 0.8235, 0.6854, 0.963], ["O", 0.8394, 0.5455, 0.8028], ["O", 0.0541, 0.8536, 0.8284], ["La", 0.8089, 0.1824, 0.9544], ["O", 0.3561, 0.1735, 0.9616], ["La", 0.1693, 0.4717, 0.6397], ["La", 0.3669, 0.8676, 0.9391], ["La", 0.921, 0.0515, 0.8782], ["N", 0.4677, 0.3097, 0.76], ["O", 0.5625, 0.229, 0.6654], ["O", 0.3601, 0.9082, 0.8917], ["Si", 0.4097, 0.3422, 0.7905], ["La", 0.6649, 0.7327, 0.9358], ["La", 0.7864, 0.7469, 0.8179], ["N", 0.1497, 0.8404, 0.956], ["O", 0.3592, 0.6673, 0.6139], ["O", 0.7969, 0.7976, 0.8898]]}, "structure_after_r2scan": {"lattice_angstrom": [[9.567, 5.524, 0.0], [-9.567, 5.524, 0.0], [0.0, 0.0, 48.979]], "sites_fractional": [["Ga", 0.9917, 0.4925, 0.5782], ["Ga", 0.1656, 0.8276, 0.5659], ["Ga", 0.9976, 0.9972, 0.5733], ["Ga", 0.1747, 0.3326, 0.5765], ["Ga", 0.337, 0.663, 0.5763], ["Ga", 0.3334, 0.1676, 0.5648], ["Ga", 0.5032, 0.4793, 0.574], ["Ga", 0.6674, 0.8353, 0.5758], ["Ga", 0.5067, 0.0082, 0.5754], ["Ga", 0.6537, 0.3426, 0.5745], ["Ga", 0.8332, 0.6632, 0.572], ["Ga", 0.8367, 0.1701, 0.5681], ["N", 0.166, 0.66, 0.5613], ["N", 0.3341, 0.998, 0.5599], ["N", 0.1634, 0.163, 0.5597], ["N", 0.3408, 0.4986, 0.5614], ["N", 0.4997, 0.8368, 0.5616], ["N", 0.4951, 0.3249, 0.5541], ["N", 0.6635, 0.6637, 0.5608], ["N", 0.8334, 0.0006, 0.5594], ["N", 0.67, 0.1756, 0.561], ["N", 0.8315, 0.4957, 0.5598], ["N", 0.0013, 0.8334, 0.5588], ["N", 0.0079, 0.3344, 0.5609], ["Ga", 0.1665, 0.6622, 0.5205], ["Ga", 0.3352, 0.9998, 0.5187], ["Ga", 0.1641, 0.1672, 0.5196], ["Ga", 0.3353, 0.4999, 0.5215], ["Ga", 0.4999, 0.8331, 0.5215], ["Ga", 0.5017, 0.3351, 0.5166], ["Ga", 0.6653, 0.6661, 0.521], ["Ga", 0.8323, 0.9987, 0.5197], ["Ga", 0.6662, 0.1689, 0.5204], ["Ga", 0.8335, 0.4989, 0.5207], ["Ga", 0.9981, 0.833, 0.5191], ["Ga", 0.0028, 0.3354, 0.5207], ["N", 0.0, 0.5, 0.5068], ["N", 0.1667, 0.8333, 0.5068], ["N", 0.0, 0.0, 0.5068], ["N", 0.1667, 0.3333, 0.5068], ["N", 0.3333, 0.6667, 0.5068], ["N", 0.3333, 0.1667, 0.5068], ["N", 0.5, 0.5, 0.5068], ["N", 0.6667, 0.8333, 0.5068], ["N", 0.5, 0.0, 0.5068], ["N", 0.6667, 0.3333, 0.5068], ["N", 0.8333, 0.6667, 0.5068], ["N", 0.8333, 0.1667, 0.5068], ["Ga", 0.0, 0.5, 0.4668], ["Ga", 0.1667, 0.8333, 0.4668], ["Ga", 0.0, 0.0, 0.4668], ["Ga", 0.1667, 0.3333, 0.4668], ["Ga", 0.3333, 0.6667, 0.4668], ["Ga", 0.3333, 0.1667, 0.4668], ["Ga", 0.5, 0.5, 0.4668], ["Ga", 0.6667, 0.8333, 0.4668], ["Ga", 0.5, 0.0, 0.4668], ["Ga", 0.6667, 0.3333, 0.4668], ["Ga", 0.8333, 0.6667, 0.4668], ["Ga", 0.8333, 0.1667, 0.4668], ["N", 0.1667, 0.6667, 0.4537], ["N", 0.3333, 1.0, 0.4537], ["N", 0.1667, 0.1667, 0.4537], ["N", 0.3333, 0.5, 0.4537], ["N", 0.5, 0.8333, 0.4537], ["N", 0.5, 0.3333, 0.4537], ["N", 0.6667, 0.6667, 0.4537], ["N", 0.8333, 1.0, 0.4537], ["N", 0.6667, 0.1667, 0.4537], ["N", 0.8333, 0.5, 0.4537], ["N", 0.0, 0.8333, 0.4537], ["N", 1.0, 0.3333, 0.4537], ["Ga", 0.1667, 0.6667, 0.4138], ["Ga", 0.3333, 1.0, 0.4138], ["Ga", 0.1667, 0.1667, 0.4138], ["Ga", 0.3333, 0.5, 0.4138], ["Ga", 0.5, 0.8333, 0.4138], ["Ga", 0.5, 0.3333, 0.4138], ["Ga", 0.6667, 0.6667, 0.4138], ["Ga", 0.8333, 1.0, 0.4138], ["Ga", 0.6667, 0.1667, 0.4138], ["Ga", 0.8333, 0.5, 0.4138], ["Ga", 0.0, 0.8333, 0.4138], ["Ga", 1.0, 0.3333, 0.4138], ["N", 0.0, 0.5, 0.4007], ["N", 0.1667, 0.8333, 0.4007], ["N", 0.0, 0.0, 0.4007], ["N", 0.1667, 0.3333, 0.4007], ["N", 0.3333, 0.6667, 0.4007], ["N", 0.3333, 0.1667, 0.4007], ["N", 0.5, 0.5, 0.4007], ["N", 0.6667, 0.8333, 0.4007], ["N", 0.5, 0.0, 0.4007], ["N", 0.6667, 0.3333, 0.4007], ["N", 0.8333, 0.6667, 0.4007], ["N", 0.8333, 0.1667, 0.4007], ["Ga", 0.0, 0.5, 0.3607], ["Ga", 0.1667, 0.8333, 0.3607], ["Ga", 0.0, 0.0, 0.3607], ["Ga", 0.1667, 0.3333, 0.3607], ["Ga", 0.3333, 0.6667, 0.3607], ["Ga", 0.3333, 0.1667, 0.3607], ["Ga", 0.5, 0.5, 0.3607], ["Ga", 0.6667, 0.8333, 0.3607], ["Ga", 0.5, 0.0, 0.3607], ["Ga", 0.6667, 0.3333, 0.3607], ["Ga", 0.8333, 0.6667, 0.3607], ["Ga", 0.8333, 0.1667, 0.3607], ["N", 0.1667, 0.6667, 0.3477], ["N", 0.3333, 1.0, 0.3477], ["N", 0.1667, 0.1667, 0.3477], ["N", 0.3333, 0.5, 0.3477], ["N", 0.5, 0.8333, 0.3477], ["N", 0.5, 0.3333, 0.3477], ["N", 0.6667, 0.6667, 0.3477], ["N", 0.8333, 1.0, 0.3477], ["N", 0.6667, 0.1667, 0.3477], ["N", 0.8333, 0.5, 0.3477], ["N", 0.0, 0.8333, 0.3477], ["N", 1.0, 0.3333, 0.3477], ["H", 0.3333, 1.0, 0.3269], ["H", 0.1667, 0.1667, 0.3269], ["H", 0.3333, 0.5, 0.3269], ["H", 0.5, 0.8333, 0.3269], ["H", 0.6667, 0.6667, 0.3269], ["H", 0.6667, 0.1667, 0.3269], ["H", 0.8333, 0.5, 0.3269], ["H", 0.0, 0.8333, 0.3269], ["H", 1.0, 0.3333, 0.3269], ["Ga", 0.004, 0.5012, 0.9985], ["Ga", 0.1599, 0.8308, 0.9947], ["Ga", 0.002, 0.0007, 0.0071], ["Ga", 0.1549, 0.3204, 0.9985], ["Ga", 0.3312, 0.6678, 0.001], ["Ga", 0.3405, 0.1653, 0.9983], ["Ga", 0.4961, 0.503, 0.9974], ["Ga", 0.6727, 0.845, 0.9991], ["Ga", 0.505, 0.0038, 0.9991], ["Ga", 0.6733, 0.3413, 0.9971], ["Ga", 0.8274, 0.6704, 0.999], ["Ga", 0.8361, 0.1701, 0.0138], ["N", 0.1639, 0.669, 0.013], ["N", 0.3336, 0.9967, 0.0118], ["N", 0.1726, 0.1658, 0.0133], ["N", 0.3246, 0.4923, 0.0118], ["N", 0.5036, 0.8371, 0.0131], ["N", 0.5044, 0.3376, 0.0113], ["N", 0.6613, 0.6711, 0.0125], ["N", 0.8375, 0.0028, 0.0163], ["N", 0.6685, 0.1725, 0.0139], ["N", 0.8368, 0.5054, 0.012], ["N", 0.9977, 0.8324, 0.0133], ["N", 0.0033, 0.3375, 0.0151], ["Ga", 0.1662, 0.6679, 0.0521], ["Ga", 0.3319, 0.9983, 0.0516], ["Ga", 0.1701, 0.1688, 0.0534], ["Ga", 0.3331, 0.4993, 0.0519], ["Ga", 0.5002, 0.8338, 0.0525], ["Ga", 0.5009, 0.3347, 0.0515], ["Ga", 0.6653, 0.6664, 0.0521], ["Ga", 0.8324, 0.9961, 0.0559], ["Ga", 0.6611, 0.1674, 0.054], ["Ga", 0.8339, 0.5006, 0.0518], ["Ga", 0.0004, 0.8303, 0.0531], ["Ga", 0.0058, 0.3396, 0.0546], ["N", 0.0, 0.5, 0.0661], ["N", 0.1667, 0.8333, 0.0661], ["N", 0.0, 0.0, 0.0661], ["N", 0.1667, 0.3333, 0.0661], ["N", 0.3333, 0.6667, 0.0661], ["N", 0.3333, 0.1667, 0.0661], ["N", 0.5, 0.5, 0.0661], ["N", 0.6667, 0.8333, 0.0661], ["N", 0.5, 0.0, 0.0661], ["N", 0.6667, 0.3333, 0.0661], ["N", 0.8333, 0.6667, 0.0661], ["N", 0.8333, 0.1667, 0.0661], ["Ga", 0.0, 0.5, 0.1061], ["Ga", 0.1667, 0.8333, 0.1061], ["Ga", 0.0, 0.0, 0.1061], ["Ga", 0.1667, 0.3333, 0.1061], ["Ga", 0.3333, 0.6667, 0.1061], ["Ga", 0.3333, 0.1667, 0.1061], ["Ga", 0.5, 0.5, 0.1061], ["Ga", 0.6667, 0.8333, 0.1061], ["Ga", 0.5, 0.0, 0.1061], ["Ga", 0.6667, 0.3333, 0.1061], ["Ga", 0.8333, 0.6667, 0.1061], ["Ga", 0.8333, 0.1667, 0.1061], ["N", 0.1667, 0.6667, 0.1191], ["N", 0.3333, 1.0, 0.1191], ["N", 0.1667, 0.1667, 0.1191], ["N", 0.3333, 0.5, 0.1191], ["N", 0.5, 0.8333, 0.1191], ["N", 0.5, 0.3333, 0.1191], ["N", 0.6667, 0.6667, 0.1191], ["N", 0.8333, 1.0, 0.1191], ["N", 0.6667, 0.1667, 0.1191], ["N", 0.8333, 0.5, 0.1191], ["N", 0.0, 0.8333, 0.1191], ["N", 1.0, 0.3333, 0.1191], ["Ga", 0.1667, 0.6667, 0.1591], ["Ga", 0.3333, 1.0, 0.1591], ["Ga", 0.1667, 0.1667, 0.1591], ["Ga", 0.3333, 0.5, 0.1591], ["Ga", 0.5, 0.8333, 0.1591], ["Ga", 0.5, 0.3333, 0.1591], ["Ga", 0.6667, 0.6667, 0.1591], ["Ga", 0.8333, 1.0, 0.1591], ["Ga", 0.6667, 0.1667, 0.1591], ["Ga", 0.8333, 0.5, 0.1591], ["Ga", 0.0, 0.8333, 0.1591], ["Ga", 1.0, 0.3333, 0.1591], ["N", 0.0, 0.5, 0.1721], ["N", 0.1667, 0.8333, 0.1721], ["N", 0.0, 0.0, 0.1721], ["N", 0.1667, 0.3333, 0.1721], ["N", 0.3333, 0.6667, 0.1721], ["N", 0.3333, 0.1667, 0.1721], ["N", 0.5, 0.5, 0.1721], ["N", 0.6667, 0.8333, 0.1721], ["N", 0.5, 0.0, 0.1721], ["N", 0.6667, 0.3333, 0.1721], ["N", 0.8333, 0.6667, 0.1721], ["N", 0.8333, 0.1667, 0.1721], ["Ga", 0.0, 0.5, 0.2121], ["Ga", 0.1667, 0.8333, 0.2121], ["Ga", 0.0, 0.0, 0.2121], ["Ga", 0.1667, 0.3333, 0.2121], ["Ga", 0.3333, 0.6667, 0.2121], ["Ga", 0.3333, 0.1667, 0.2121], ["Ga", 0.5, 0.5, 0.2121], ["Ga", 0.6667, 0.8333, 0.2121], ["Ga", 0.5, 0.0, 0.2121], ["Ga", 0.6667, 0.3333, 0.2121], ["Ga", 0.8333, 0.6667, 0.2121], ["Ga", 0.8333, 0.1667, 0.2121], ["N", 0.1667, 0.6667, 0.2252], ["N", 0.3333, 1.0, 0.2252], ["N", 0.1667, 0.1667, 0.2252], ["N", 0.3333, 0.5, 0.2252], ["N", 0.5, 0.8333, 0.2252], ["N", 0.5, 0.3333, 0.2252], ["N", 0.6667, 0.6667, 0.2252], ["N", 0.8333, 1.0, 0.2252], ["N", 0.6667, 0.1667, 0.2252], ["N", 0.8333, 0.5, 0.2252], ["N", 0.0, 0.8333, 0.2252], ["N", 1.0, 0.3333, 0.2252], ["H", 0.3333, 1.0, 0.246], ["H", 0.1667, 0.1667, 0.246], ["H", 0.3333, 0.5, 0.246], ["H", 0.5, 0.8333, 0.246], ["H", 0.6667, 0.6667, 0.246], ["H", 0.6667, 0.1667, 0.246], ["H", 0.8333, 0.5, 0.246], ["H", 0.0, 0.8333, 0.246], ["H", 1.0, 0.3333, 0.246], ["Si", 0.8484, 0.9465, 0.6295], ["La", 0.3437, 0.5851, 0.8073], ["La", 0.1295, 0.8818, 0.8703], ["O", 0.3286, 0.6753, 0.9645], ["La", 0.0157, 0.9108, 0.7428], ["O", 0.1595, 0.625, 0.83], ["O", 0.5605, 0.9316, 0.8597], ["O", 0.6979, 0.5512, 0.9124], ["N", 0.6861, 0.8541, 0.6134], ["La", 0.0055, 0.4138, 0.8578], ["N", 0.2234, 0.3571, 0.7869], ["O", 0.8358, 0.972, 0.8316], ["O", 0.3613, 0.5278, 0.8514], ["O", 0.9389, 0.6779, 0.8892], ["La", 0.2957, 0.2978, 0.8682], ["La", 0.2272, 0.4797, 0.9354], ["O", 0.5639, 0.8, 0.7998], ["La", 0.2573, 0.9, 0.6921], ["O", 0.0089, 0.7606, 0.7064], ["O", 0.5181, 0.6185, 0.6694], ["N", 0.5658, 0.3933, 0.6048], ["La", 0.345, 0.2717, 0.7114], ["O", 0.449, 0.8705, 0.6863], ["La", 0.6567, 0.5141, 0.7597], ["Si", 0.777, 0.6459, 0.8853], ["O", 0.6641, 0.2246, 0.7898], ["O", 0.0014, 0.463, 0.9618], ["O", 0.4875, 0.2589, 0.885], ["O", 0.3903, 0.0847, 0.7222], ["La", 0.0653, 0.1267, 0.8115], ["O", 0.1254, 0.1496, 0.7317], ["La", 0.6729, 0.8626, 0.7515], ["O", 0.2654, 0.9095, 0.6433], ["O", 0.1638, 0.5588, 0.7352], ["O", 0.1585, 0.6289, 0.6746], ["La", 0.6749, 0.0354, 0.8201], ["La", 0.0042, 0.7486, 0.642], ["O", 0.8454, 0.3167, 0.6799], ["O", 0.7319, 0.916, 0.9645], ["N", 0.0619, 0.2401, 0.851], ["O", 0.0811, 0.2473, 0.9641], ["La", 0.5893, 0.1174, 0.8854], ["La", 0.6396, 0.2057, 0.7068], ["N", 0.7423, 0.2452, 0.851], ["La", 0.9808, 0.0832, 0.6837], ["O", 0.7111, 0.5728, 0.8566], ["La", 0.038, 0.7026, 0.7997], ["La", 0.6324, 0.3617, 0.83], ["O", 0.6302, 0.0715, 0.7488], ["O", 0.8135, 0.5604, 0.6621], ["O", 0.2121, 0.3302, 0.6123], ["La", 0.6352, 0.6215, 0.6311], ["La", 0.0875, 0.3304, 0.7469], ["O", 0.2093, 0.3788, 0.6967], ["La", 0.9668, 0.5272, 0.7062], ["La", 0.1357, 0.0872, 0.9374], ["N", 0.3367, 0.2091, 0.816], ["La", 0.3644, 0.7153, 0.873], ["N", 0.854, 0.8451, 0.6556], ["La", 0.7562, 0.3558, 0.6402], ["La", 0.7388, 0.6943, 0.6955], ["O", 0.4365, 0.7012, 0.9152], ["La", 0.5097, 0.3415, 0.9315], ["La", 0.475, 0.8677, 0.6396], ["O", 0.2119, 0.0965, 0.6759], ["O", 0.8583, 0.1475, 0.7801], ["Si", 0.7572, 0.2009, 0.7663], ["O", 0.5466, 0.0322, 0.9625], ["N", 0.8341, 0.9216, 0.7156], ["O", 0.7958, 0.144, 0.9108], ["O", 0.4878, 0.511, 0.96], ["N", 0.9778, 0.4683, 0.6155], ["O", 0.988, 0.9773, 0.6099], ["La", 0.3512, 0.1463, 0.6365], ["O", 0.1837, 0.8881, 0.7717], ["O", 0.878, 0.0971, 0.6413], ["La", 0.9372, 0.6099, 0.9375], ["O", 0.5507, 0.6398, 0.7312], ["O", 0.6979, 0.3371, 0.9598], ["O", 0.5116, 0.0555, 0.6111], ["O", 0.5055, 0.4908, 0.8007], ["La", 0.3557, 0.6228, 0.703], ["La", 0.4037, 0.0848, 0.7706], ["N", 0.0978, 0.0451, 0.8921], ["O", 0.8465, 0.6662, 0.6083], ["O", 0.8509, 0.326, 0.745], ["O", 0.1329, 0.528, 0.8979], ["O", 0.2905, 0.3195, 0.9174], ["N", 0.8193, 0.778, 0.7712], ["O", 0.6932, 0.4385, 0.7176], ["O", 0.8103, 0.6796, 0.9626], ["O", 0.7986, 0.5389, 0.8021], ["O", 0.0136, 0.8471, 0.8287], ["La", 0.7984, 0.1817, 0.953], ["O", 0.3428, 0.1629, 0.9611], ["La", 0.1492, 0.4588, 0.6409], ["La", 0.3521, 0.8636, 0.9391], ["La", 0.8887, 0.0405, 0.8772], ["N", 0.4265, 0.3006, 0.7604], ["O", 0.5274, 0.2163, 0.6655], ["O", 0.3277, 0.9003, 0.8931], ["Si", 0.3671, 0.3321, 0.7909], ["La", 0.6402, 0.7236, 0.9351], ["La", 0.7435, 0.7362, 0.8177], ["N", 0.1337, 0.8238, 0.9568], ["O", 0.3371, 0.6616, 0.6137], ["O", 0.7681, 0.7884, 0.8901]]}, "definitions": "The barrier for holes is the channel's valence edge less the insulator's, and that for electrons is the insulator's conduction edge less the channel's. By our own rule, the glass's valence edge passes over one filled level for every 20 anions, which in oxides usually puts it 0.2 to 0.7 eV under the highest, and with nitrogen can put it further. Its conduction edge passes over up to as many empty levels that are spread over fewer than ten atoms.", "run_times": ["r²SCAN and HSE06 on the channel's crystal (4 atoms): 11 s on 16 vCPUs (Intel Xeon).", "melt, quench and vibrations of the glass with PET-MAD, 6 runs (94 atoms): 1,555 to 1,747 s each on 4 vCPUs (AMD EPYC).", "r²SCAN relaxation of the glass in the DFT code, 6 runs (94 atoms): 402 to 794 s each on 16 vCPUs (Intel Xeon).", "levels of the glass in the DFT code, once with HSE06 and twice with dielectric-dependent PBE0, 6 runs (94 atoms): 447 to 612 s each on 16 vCPUs (Intel Xeon).", "melt and quench of the insulator on the channel with PET-MAD, 10 runs (275 atoms): 1,205 to 2,449 s each on 16 vCPUs (AMD EPYC).", "r²SCAN relaxation of the stack in the DFT code, 10 runs (365 atoms): 648 to 1,659 s each on 16 vCPUs (Intel Xeon)."]}